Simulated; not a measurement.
{"formula": "Sr3HfRuO7", "space_group": "I4mm", "property": "band gap", "method": {"name": "HSE06, without phonons or spin–orbit coupling", "program": "dft", "known_error": "In our tests HSE06 left no gap in two magnets that are measured to have one of about 1 eV or more."}, "notes": ["The calculation keeps the crystal's symmetry, so it could miss a gap that needs orbitals or charges to order, or atoms to pair.", "Spin–orbit coupling, which is left out, can open a gap in a partly filled 4d or 5d shell.", "The remaining notes are on the crystal's structure and ground state.", "Without a U, r²SCAN can turn an insulating oxide or halide with moments into a metal.", "The magnetic orders were compared without spin–orbit coupling, which is strong on Ru, and can change which is lowest.", "r²SCAN can give a metal moments that are too large, or that the real one lacks, and can choose the wrong order."], "caution": "The crystal's structure or ground state is in some doubt; see the notes after the results.", "structure": {"cell": {"a": 4.024, "c": 20.653}, "sites": [["Sr", "2a", 0, 0, 0], ["Sr", "2a", 0, 0, 0.1782], ["Sr", "2a", 0, 0, 0.3708], ["Hf", "2a", 0, 0, 0.7814], ["Ru", "2a", 0, 0, 0.5836], ["O", "2a", 0, 0, 0.4873], ["O", "2a", 0, 0, 0.6801], ["O", "2a", 0, 0, 0.8821], ["O", "4b", 0, 0.5, 0.0855], ["O", "4b", 0, 0.5, 0.28]], "relaxed_in": "r²SCAN", "starting_structure": "a calculated one, made by putting other elements into a structure from the Materials Project or the Crystallography Open Database and relaxing it with the learned potential PET-OMat"}, "values": {"band_gap_eV": 0.0}, "ground_state": {"method": "r²SCAN", "program": "dft", "energy_above_hull_meV_per_atom": 44, "band_gap_eV": 0.0, "band_gap_with_spin_orbit_eV": 0.0, "magnetic_order": "ferromagnetic", "kind_of_order_is_decided_in_this_method": false}, "notes_on_the_results": {"notes": ["It isn't counted as a half-metal in HSE06: the majority spin has a gap of 1.24 eV, but the Fermi level lies at or beyond its upper edge.", "The remaining notes are on the crystal's structure and ground state.", "The magnetic order is undecided, since the lowest states are too close to rank with confidence."]}, "run_times": {"this_property": ["HSE06 single point with band energies, 2 runs (12 atoms, 147 k-points, bands at 7 k-points, spin-polarised): 7.5 to 13 min each on 16 vCPUs (AMD EPYC).", "PBEsol+U single point, 5 runs (12 atoms, 25 k-points, spin-polarised): 10 to 14 s each on 4 vCPUs (AMD EPYC), summing to 59 s.", "PBEsol+U search for the lowest filling of the orbitals (12 atoms, 25 k-points, spin-polarised, light settings): 1.9 min on 4 vCPUs (AMD EPYC).", "Together these used 5.6 vCPU-hours."]}}